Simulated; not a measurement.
{"formula": "BaH2I", "space_group": "Fmmm", "property": "relaxed structure and formation energy", "method": {"name": "r²SCAN+rVV10", "program": "dft", "known_error": "On layered crystals in our tests, it missed measured formation enthalpies by 0.08 eV per atom and volumes by 1.9% on average. Its competing phases and elements may have used any of our builds. Put on one zero, their energies agreed within 0.13 meV per atom in nine of ten, but about one magnetic run in fifty ended in another state."}, "notes": ["A learned potential took the relaxation's first steps, and DFT finished it. No distortion of lower symmetry was looked for, except any that an order of spins or orbitals brings, so the crystal may be unstable against one.", "The values with spin–orbit coupling rest on a further run, with no atom moved. All the others leave it out.", "The hull is built from a list of measured and predicted phases of these elements, in the same method. Most of those were relaxed by a learned potential and then loosely by DFT, which in a few left the potential's cell as it was.", "The formation energy leaves out zero-point energy, which matters with so much hydrogen.", "A label such as H1 counts that element's sites, in the structure's order.", "The formation energy is relative to bcc Ba, H₂ molecules and solid I₂.", "The gap in r²SCAN+rVV10 is typically 20 to 30% too narrow, by our tests."], "structure": {"cell": {"a": 6.484, "b": 6.503, "c": 19.403}, "sites": [["Ba", "8i", 0, 0, 0.1797], ["H", "8f", 0.25, 0.25, 0.25], ["H", "8g", 0.0578, 0, 0], ["I", "8i", 0, 0, 0.3936]], "relaxed_in": "r²SCAN+rVV10", "before_relaxation": {"source": "a calculated one from the Alexandria database", "space_group": "Cm", "cell": {"a": 6.495, "b": 6.521, "c": 10.576, "beta": 107}, "sites": [["Ba", "2a", 0, 0, 0], ["Ba", "2a", 0.3683, 0, 0.7232], ["H", "2a", 0.1224, 0, 0.3578], ["H", "2a", 0.2366, 0, 0.3539], ["H", "4b", 0.1841, 0.25, 0.8615], ["I", "2a", 0.5692, 0, 0.1454], ["I", "2a", 0.7987, 0, 0.5771]]}}, "values": {"formation_energy_eV_per_atom": -1.072, "energy_above_hull_meV_per_atom": 31, "cohesive_energy_eV_per_atom": 3.16, "band_gap_eV": 3.38, "gap_is_direct": false, "least_direct_gap_eV": 3.47, "density_g_per_cm3": 4.32, "volume_Å3_per_atom": 25.57, "magnetic_order": "none", "formation_energy_with_spin_orbit_eV_per_atom": -1.066, "band_gap_with_spin_orbit_eV": 3.31, "least_direct_gap_with_spin_orbit_eV": 3.39, "dimensions_of_bonding": 2, "is_polar": false, "nearest_neighbours_Å": {"H–H": 0.75, "Ba–H": 2.67, "H–I": 3.53}, "neighbours": {"Ba": "4 H at 2.67 Å and 4 I (2 at 3.54 and 2 at 3.55 Å) [1 more I at 4.15 Å]", "H1": "4 Ba at 2.67 Å", "H2": "1 H at 0.75 Å", "I": "6 H (2 at 3.53 and 4 at 3.61 Å) and 4 Ba (2 at 3.54 and 2 at 3.55 Å)"}, "lowest_mixture_of_other_formulas": [{"formula": "BaHI", "space_group": "P4/nmm", "share_of_atoms": 0.75, "formation_energy_eV_per_atom": -1.47, "structure_is_from": "the Materials Project"}, {"formula": "H2", "space_group": "I4/mmm", "share_of_atoms": 0.25, "formation_energy_eV_per_atom": -0.004, "structure_is_from": "the Materials Project"}], "energy_above_that_mixture_meV_per_atom": 31}, "notes_on_the_results": {"notes": ["The crystal's relaxation began in space group Cm with 8 atoms in the primitive cell, and ended within 0.03 Å of the higher symmetry of space group Fmmm.", "Through its 4 H and 4 I, Ba shares faces with 4 Ba, edges with 4 Ba, and corners with 4 Ba.", "The strongest bonds, judged by their lengths, form layers and separate H₂ groups, and the shortest contact between those is Ba–H at 3.51 Å.", "No other structure of this formula was found to lie lower.", "No moments survive from a start with parallel spins.", "The band gap is indirect, from a point near k = (0, 0.22, 1) to Γ. The least direct gap lies at the zone-boundary point k = (0, 0, 1). Here k is in the reciprocal axes of the conventional cell."]}, "run_times": {"relaxation_and_ground_state": ["The learned potential PET-MAD, first guess at the structure, which DFT may not use (8 atoms): 14 s on 4 vCPUs (AMD EPYC).", "r²SCAN+rVV10 single point, 2 runs (8 atoms): 8 s (30 k-points) and 21 s (48 k-points, spin-polarised) on 4 vCPUs (Intel Xeon).", "r²SCAN+rVV10 relaxation (8 atoms, 48 k-points, 9 steps): 33 s on 4 vCPUs (Intel Xeon).", "r²SCAN+rVV10 relaxation (8 atoms, 180 k-points, 2 steps): 7 s on 16 vCPUs (Intel Xeon).", "r²SCAN+rVV10 single point with band energies (8 atoms, 48 k-points, bands at 105 k-points): 13 s on 16 vCPUs (Intel Xeon).", "r²SCAN+rVV10 single point with band energies, 2 runs (8 atoms, 48 k-points): 19 s (bands at 15 k-points) and 20 s (bands at 43 k-points) on 4 vCPUs (Intel Xeon).", "r²SCAN+rVV10+SOC single point with band energies (8 atoms, 30 k-points, bands at 12 k-points): 14 s on 16 vCPUs (Intel Xeon).", "Together these used 17 vCPU-minutes."]}}